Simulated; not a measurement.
{"formula": "Na4Mg(SCN)6", "space_group": "P-31c", "property": "lattice thermal conductivity", "of": {"temperature_K": 300}, "method": {"name": "the phonons' Boltzmann equation with three-phonon, four-phonon and isotope scattering, and wave-like tunnelling between branches, on forces from r²SCAN", "program": "The DFT code, phono3py 4.13 and FourPhonon 1.3, with our own scripts for the force constants", "known_error": "In our tests near 300 K, some in PBEsol, crystals that were too anharmonic for this method or had imaginary modes came out at 0.3 to 4 times the measured value."}, "notes": ["An element's sites are numbered in the order in which the structure lists them.", "Wavevectors q are in the reciprocal axes of the conventional cell.", "The remaining notes are on the crystal's structure and ground state.", "The gap in r²SCAN is typically 20 to 30% too narrow, by our tests."], "caution": "Some of these results are doubtful; see the notes after them.", "structure": {"cell": {"a": 8.609, "c": 13.839}, "sites": [["Na", "2b", 0, 0, 0], ["Na", "2c", "1/3", "2/3", 0.25], ["Na", "4f", "1/3", "2/3", 0.5252], ["Mg", "2d", "2/3", "1/3", 0.25], ["C", "12i", 0.0036, 0.3438, 0.1356], ["N", "12i", 0.1309, 0.4695, 0.6565], ["S", "12i", 0.1608, 0.3529, 0.3918]], "relaxed_in": "r²SCAN", "starting_structure": "a measured one from the Crystallography Open Database"}, "values": {"conductivity_W_per_m_K": null}, "ground_state": {"method": "r²SCAN", "program": "dft", "energy_above_hull_meV_per_atom": 93, "magnetic_order": "none"}, "notes_on_the_results": {"notes": ["The conductivity isn't settled, since the calculation gives its phonons a mean width of 16.4% of their frequencies, counting none as over 100%, which is too wide for the method, whose limit is 8%. That width may be the method's error, since the crystal has stiff bonds, with phonons up to 2173 cm⁻¹, and where such bonds swing, as in a molecular ion, this method can overstate four-phonon scattering. Without four-phonon scattering, whose calculated rates are unsure once they are so high, the mean width would be 4.6%. The fitted force constants give no imaginary phonon.", "The solution itself came to 0.59 W/(m K), as a mean over directions. That and the figures below may be far off, and count as no values. In our tests, crystals that were too anharmonic mostly came out at 0.4 to 0.9 times their measured conductivities, but CuI at 4 times. The force constants were fitted to the forces in 32 randomly displaced supercells, with Born charges found by perturbation theory with r²SCAN.", "By direction, the solution came to 0.59 W/(m K) in the plane of a and b, and 0.58 along c.", "The heat capacity is 1.63 MJ/(m³ K). In displacements as large as classical thermal motion's, the cubic forces are 18% of the harmonic ones. The strongest bonds set that figure, which says little of a loosely held atom. Over all the modes, most of which carry little heat, the phonons' widths are on average 16.4% of their frequencies, and would be 4.6% without four-phonon scattering. Four-phonon collisions make 46% of the scattering of those that carry the heat.", "Half of the heat is carried by phonons below 33 cm⁻¹, and nine tenths below 73, in a spectrum that reaches 2173 and whose widest gap runs from 830 to 2139. Half is carried by free paths of over 5.8 nm, in modes that hold 0.53% of the heat capacity. Half is carried by phonons that are faster than 2.2 km/s, and half by those that live longer than 2.6 ps. These medians follow whichever modes still carry the heat, so more scattering can raise them.", "By frequency, in steps of 20 cm⁻¹ from zero, the shares of the heat are 7, 59, 20, 5, 2 and 2%, with 4% above 120. By branch, counted from the lowest at each wavevector, the first 6 carry 19, 32, 19, 4, 12 and 1%, and the other 132 together 14%.", "These are the 8 modes with the largest shares of the heat on this mesh of 75 wavevectors, each with its number of equivalent wavevectors, its frequency, speed and lifetime, and their joint share: branch 3 at q = (1/5, 0, 0), ×6, 33 cm⁻¹, 3.4 km/s, 3.7 ps, 13.7%; branch 2 at q = (1/5, 0, 1/3), ×12, 30 cm⁻¹, 2.4 km/s, 4.3 ps, 13.6%; branch 2 at q = (1/5, 0, 0), ×6, 22 cm⁻¹, 2.3 km/s, 4.9 ps, 8.6%; branch 1 at q = (1/5, 0, 1/3), ×12, 25 cm⁻¹, 2.2 km/s, 2.8 ps, 7.7%; branch 5 at q = (1/5, 0, 1/3), ×12, 43 cm⁻¹, 2.2 km/s, 2.6 ps, 6.9%; branch 5 at q = (0, 0, 1/3), ×2, 34 cm⁻¹, 4.1 km/s, 2.1 ps, 4.0%; branch 1 at q = (1/5, 0, 0), ×6, 17 cm⁻¹, 1.8 km/s, 3.0 ps, 3.2%; branch 3 at q = (1/5, 0, 1/3), ×12, 36 cm⁻¹, 2.0 km/s, 1.6 ps, 2.3%. The modes nearest Γ also stand for the longer waves that the mesh misses, so their shares, and those of the lowest frequencies, depend on the mesh. The four-phonon rates are sampled at random, so the lifetime and share of a mode that is scattered mostly that way can be far off.", "It would be 41% higher without four-phonon scattering, the same with one isotope of each element, and the same by relaxation times. Tunnelling between modes gives 64% of it, or 0.37 W/(m K), which is left out of the shares of the heat above. Our own correction for the longest sound waves, which phono3py's mesh samples poorly, gives 9% of the conductivity. In grains of 100 nm, whose walls scatter every phonon, it is 0.57 W/(m K), or 97% as much. That includes 0.37 W/(m K) of tunnelling, which was calculated again with the walls' scattering added to the modes' widths. Of the heat in those grains, tunnelling aside, half is carried below 33 cm⁻¹ and nine tenths below 75, and the lowest three branches carry 68%. Tunnelling isn't calculated again for the mean values without four-phonon scattering and with one isotope of each element, but is held at 0.37 W/(m K).", "By the fitted force constants, the lowest optical mode at Γ is 45 cm⁻¹, moving the atoms mostly perpendicular to c, with 41% of its kinetic energy on S, 30% on Na (24% on Na3), 16% on N and 13% on C; and the lowest mode of the waves that double the cell, at A, is 23 cm⁻¹, moving the atoms mostly perpendicular to c, with 40% of its kinetic energy on S, 20% on Na (12% on Na3), 19% on N and 15% on C. Under 40 cm⁻¹ the fit can be off by tens of cm⁻¹, and can hide a weak instability. A mode can be low because its atoms are heavy, so these shares needn't show which atom is held most loosely.", "At 300 K its phonons are strongly damped. Heat then also shifts their frequencies, which is left out, and can change the value by a third or more. The widths and the four-phonon share may be too high, and the conductivity too low, since the crystal has stiff bonds, with phonons up to 2173 cm⁻¹, and where such bonds swing, as in a molecular ion, this method can overstate four-phonon scattering.", "A separate calculation of its harmonic spectrum, by frozen waves, found no imaginary mode at its own wavevectors."]}, "run_times": {"this_property": ["Drawing of randomly displaced supercells: 5 s on 4 vCPUs (Intel Xeon).", "r²SCAN single point, 36 runs: from 13 s (138 atoms, 2 k-points) to 62 s (230 atoms, 4 k-points) on 16 vCPUs (AMD EPYC), summing to 15 min.", "r²SCAN DFPT permittivity and Born charges with their ground state (46 atoms, 12 k-points, further k-points of its own for the field's response): 35 s on 16 vCPUs (AMD EPYC).", "phono3py and FourPhonon, phonon Boltzmann transport with three-phonon scattering and randomly sampled four-phonon processes, after a fit of force constants to given forces (46 atoms, 75 three-phonon q-points): 4.2 min on 16 vCPUs (AMD EPYC).", "Together these used 5.3 vCPU-hours."]}}